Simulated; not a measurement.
{"material": "amorphous As₃₆S₃₃Se₃₁", "nominal_atomic_percent": {"As": 36.0, "S": 33.0, "Se": 31.0}, "how_its_cells_were_made": "A learned potential (a NEP) cooled 6 melts of about 100 atoms (starting temperature 1200 K) at 0.7 K/ps, under 0.3 GPa, and another, PET-MAD, annealed them. VASP, in r²SCAN+rVV10 without spin, then relaxed each glass's atoms and volume at 0 K. The melts were cooled under a load, which was chosen to bring six trial glasses near their measured densities. So fast a quench leaves more disorder than a real glass has, and the composition may really crystallise or unmix.", "cell": "Number 2 of 6. One cell's values scatter about the glass's.", "atoms_in_the_cell": {"As": 36, "S": 33, "Se": 31}, "structure": {"method": "A learned potential's quench, last relaxed in r²SCAN+rVV10 by our DFT code.", "cubic_cell_side_angstrom": 14.067, "positions_angstrom": {"As": [[3.42, 8.67, 9.02], [6.78, 3.05, 4.64], [10.98, 6.45, 8.06], [5.45, 7.9, 3.25], [1.74, 3.16, 2.51], [10.84, 4.13, 13.65], [6.14, 6.2, 13.76], [1.52, 4.56, 13.32], [4.97, 10.47, 13.55], [13.83, 10.58, 13.33], [3.46, 1.69, 5.23], [6.83, 13.94, 13.94], [3.3, 10.08, 5.44], [7.65, 2.29, 8.05], [1.33, 5.28, 8.5], [9.26, 13.04, 6.34], [7.91, 11.75, 9.34], [4.58, 12.15, 10.03], [13.98, 8.39, 9.01], [0.01, 1.48, 4.63], [12.3, 12.92, 11.06], [8.29, 8.4, 9.28], [4.43, 3.85, 7.59], [2.33, 12.9, 3.68], [11.2, 8.81, 1.22], [12.79, 5.83, 1.88], [2.56, 7.96, 12.36], [7.17, 7.95, 6.01], [8.12, 9.32, 0.8], [11.5, 2.09, 2.36], [10.18, 9.18, 12.03], [11.05, 1.72, 9.3], [13.02, 3.62, 7.17], [7.55, 3.31, 0.29], [1.7, 13.67, 10.9], [8.44, 0.29, 2.96]], "S": [[2.14, 9.42, 3.66], [3.15, 13.61, 9.1], [12.08, 10.83, 0.76], [1.98, 5.12, 1.47], [9.19, 7.29, 5.16], [12.69, 3.34, 9.37], [1.18, 13.17, 5.65], [1.59, 9.87, 9.59], [4.7, 13.85, 13.12], [12.87, 9.83, 11.51], [8.78, 2.0, 4.43], [3.24, 5.79, 12.51], [7.92, 12.15, 11.67], [14.01, 3.63, 3.88], [4.14, 11.97, 4.57], [5.84, 6.43, 4.93], [6.31, 13.38, 9.34], [2.68, 2.41, 7.22], [8.93, 6.21, 9.04], [4.35, 8.54, 11.11], [14.0, 13.48, 9.54], [11.93, 5.73, 12.5], [10.27, 11.14, 5.53], [9.53, 9.85, 2.43], [10.44, 8.1, 6.55], [13.15, 6.76, 13.82], [7.48, 11.82, 6.43], [9.91, 0.86, 1.27], [5.67, 1.32, 5.68], [1.24, 11.09, 2.83], [7.88, 5.1, 12.88], [3.49, 5.24, 9.12], [6.55, 9.49, 4.41]], "Se": [[6.33, 1.05, 1.99], [7.8, 8.47, 11.64], [12.59, 7.96, 3.0], [7.19, 1.78, 12.54], [10.96, 4.65, 6.48], [9.78, 13.14, 8.75], [5.71, 2.89, 9.38], [0.91, 7.24, 7.07], [0.5, 6.51, 10.4], [6.34, 10.77, 1.48], [9.74, 11.52, 12.74], [2.84, 2.56, 12.99], [3.59, 3.75, 3.97], [11.35, 1.05, 11.57], [13.61, 9.91, 5.97], [1.41, 2.01, 11.14], [10.45, 9.47, 9.67], [7.34, 7.12, 1.79], [1.4, 11.3, 6.81], [4.85, 10.44, 8.25], [10.43, 5.36, 1.6], [12.69, 2.76, 0.37], [3.57, 12.31, 0.17], [7.6, 4.24, 6.58], [12.29, 11.34, 4.67], [13.02, 0.27, 2.85], [13.56, 13.05, 13.1], [12.29, 1.5, 6.2], [9.11, 3.07, 9.78], [5.39, 4.25, 0.89], [3.61, 8.72, 0.39]]}}, "density": {"method": "The volume that VASP's r²SCAN+rVV10 gave after the learned potential's quench.", "known_error": "It was about 4% under the measured density in 32 chalcogenide glasses and films.", "g_per_cm3": 3.7}, "thermal_conductivity": {"method": "Calculated by the harmonic theory of Allen and Feldman, in r²SCAN+rVV10 without spin, by our plane-wave PAW DFT code. That relaxed the cell's atoms again at its volume, to 0.003 eV/Å, and found its force constants by perturbation theory, at 300 eV and Γ. They were interpolated to 4×4×4 wavevectors, with the long-ranged forces of the Born charges. A mode's diffusivity sums its couplings to the others by the heat flux, and we gave that sum's delta function a Gaussian's standard deviation of 0.47 meV, which is four spacings of the lower half of the modes. The modes have Bose–Einstein statistics, and the structure is frozen at every temperature. Anharmonicity, the long free paths of sound waves, any electrons' heat and a film's interfaces are left out.", "known_error": "It usually reads low, and it failed its check on changes. For about 35 chalcogenide glasses and films at room temperature, it gave a median of about 0.75 of the measured value, and 0.6 to 1.15 for eight in ten. Most bulk selenides read about 0.7, as did Ge₂Sb₂Te₅, the best-measured film, while one laboratory's films and two Te-rich glasses mostly read high. It followed the changes among bulk Ge–Ga–Se glasses, but among like tellurides it did worse than assuming none. Other temperatures are unchecked, and many such glasses soften or crystallise below 600 K.", "at_300_k_w_per_m_k": 0.16, "along_x_y_and_z_at_300_k_w_per_m_k": [0.16, 0.173, 0.146], "by_temperature_w_per_m_k": {"100 K": 0.142, "150 K": 0.152, "200 K": 0.156, "250 K": 0.159, "300 K": 0.16, "400 K": 0.161, "500 K": 0.162, "600 K": 0.162}}, "dielectric_response": {"method": "Perturbation theory in r²SCAN+rVV10 by our DFT code, on one shifted k-point, with the ions' part from the harmonic modes at Γ. One soft mode can dominate that part in a cell.", "known_error": "These weren't checked against measurements, and defect levels in a quenched cell's gap can inflate them. In 99 chalcogenide cells the electronic constant was a median 6% above that of a method in VASP, and the static one 9%.", "electronic_dielectric_constant": 7.16, "static_dielectric_constant": 11.8, "mean_born_charges_e": {"As": 1.92, "S": -1.2, "Se": -0.96}}, "run_times": ["r²SCAN+rVV10 relaxation, perturbation theory with a field and Allen–Feldman sums in our DFT code (100 atoms): 777 s on 16 vCPUs (AMD EPYC)."]}